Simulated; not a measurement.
{"series": "recombinative desorption, as the reaction changes (crystal: GaN; face: (10-10); cover of the other sites: none; site: two bonded surface atoms; strain: strained by +1.5% in its plane)", "what_changes": "the reaction", "about": "These values are gathered from the members' own records, and the series may have further members that aren't given here. A pair of members is compared in the methods that have both. The methods disagree on it if two put it in opposite orders, each by more than any stated margin, and it's otherwise too close to tell if one is within that margin. Signs are counted likewise. A percentage is null where the mean size is within the margin. Agreement between methods doesn't show that they're right.", "quantities": [{"quantity": "the barrier from the lowest earlier minimum on the surface to the saddle, in eV", "methods_and_checks": ["Plane-wave PAW DFT on slabs in the DFT code, with no zero-point terms. A learned potential proposed the structures, r²SCAN+rVV10 converged them, and any other method is a single point on those. This sort of step missed our check against measurements. Against 6 measured barriers to the desorption of H₂ from Si, Ge and diamond, and of HCl and HBr from Ge, with zero-point terms added and the lowest of our mechanisms for each, r²SCAN+rVV10 was off by 0.33 eV on average (15% of their mean size), and too high in 4. On the same structures the error was 0.34 eV (15%) in HSE06-D3(BJ), 0.43 eV (19%) in rev-vdW-DF2, 0.49 eV (21%) in RPBE. Of 8 differences over 0.3 eV between those cases, r²SCAN+rVV10 had the right sign in 8, and was off by 0.63 eV (39%) on average. Most of the references rest on desorption peaks with an assumed prefactor, and are uncertain by about 15%. The largest misses, on diamond, are each for one mechanism. RPBE has no dispersion term, so can put a state that dispersion binds, as it does a large adsorbed molecule, far too high. The methods' agreement is therefore also counted without it."], "members": [{"member": "CH₃* + H* → CH₄(g), at two bonded surface atoms (Ga–CH₃ and N–H)", "r²SCAN+rVV10": 2.36, "HSE06-D3(BJ)": 2.42, "rev-vdW-DF2": 2.3, "RPBE": 2.33, "ωB97M-V": 2.58}, {"member": "H* + H* → H₂(g), at two bonded surface atoms (Ga–H and N–H)", "r²SCAN+rVV10": 2.43, "HSE06-D3(BJ)": 2.48, "rev-vdW-DF2": 2.35, "RPBE": 2.36, "ωB97M-V": 2.64}], "agreement": {"margin": 0.03, "all methods but RPBE": {"on_each_member's_sign": {"agree": 2, "disagree": 0}, "on_each_pair's_order": {"agree": 1, "disagree": 0}}, "all methods": {"on_each_member's_sign": {"agree": 2, "disagree": 0}, "on_each_pair's_order": {"agree": 0, "disagree": 0, "too_close_to_tell": 1}}, "HSE06-D3(BJ) against r²SCAN+rVV10": {"on_each_member's_sign": {"agree": 2, "disagree": 0}, "on_each_pair's_order": {"agree": 1, "disagree": 0}, "mean_difference": 0.055, "mean_absolute_difference_as_percent_of_the_mean_size": 2.3, "mean_absolute_difference_in_changes_between_members_as_percent_of_their_mean_size": 14.3}, "rev-vdW-DF2 against r²SCAN+rVV10": {"on_each_member's_sign": {"agree": 2, "disagree": 0}, "on_each_pair's_order": {"agree": 1, "disagree": 0}, "mean_difference": -0.07, "mean_absolute_difference_as_percent_of_the_mean_size": 2.9, "mean_absolute_difference_in_changes_between_members_as_percent_of_their_mean_size": 28.6}, "ωB97M-V against r²SCAN+rVV10": {"on_each_member's_sign": {"agree": 2, "disagree": 0}, "on_each_pair's_order": {"agree": 1, "disagree": 0}, "mean_difference": 0.215, "mean_absolute_difference_as_percent_of_the_mean_size": 9.0, "mean_absolute_difference_in_changes_between_members_as_percent_of_their_mean_size": 14.3}, "RPBE against r²SCAN+rVV10": {"on_each_member's_sign": {"agree": 2, "disagree": 0}, "on_each_pair's_order": {"agree": 0, "disagree": 0, "too_close_to_tell": 1}, "mean_difference": -0.05, "mean_absolute_difference_as_percent_of_the_mean_size": 2.1, "mean_absolute_difference_in_changes_between_members_as_percent_of_their_mean_size": 57.1}}}, {"quantity": "the largest rise on the whole way from the reactants to the products, any desorption included, in eV", "methods_and_checks": ["Plane-wave PAW DFT on slabs in the DFT code, with no zero-point terms. A learned potential proposed the structures, r²SCAN+rVV10 converged them, and any other method is a single point on those. This sort of step missed our check against measurements. Against 6 measured barriers to the desorption of H₂ from Si, Ge and diamond, and of HCl and HBr from Ge, with zero-point terms added and the lowest of our mechanisms for each, r²SCAN+rVV10 was off by 0.33 eV on average (15% of their mean size), and too high in 4. On the same structures the error was 0.34 eV (15%) in HSE06-D3(BJ), 0.43 eV (19%) in rev-vdW-DF2, 0.49 eV (21%) in RPBE. Of 8 differences over 0.3 eV between those cases, r²SCAN+rVV10 had the right sign in 8, and was off by 0.63 eV (39%) on average. Most of the references rest on desorption peaks with an assumed prefactor, and are uncertain by about 15%. The largest misses, on diamond, are each for one mechanism. RPBE has no dispersion term, so can put a state that dispersion binds, as it does a large adsorbed molecule, far too high. The methods' agreement is therefore also counted without it."], "members": [{"member": "CH₃* + H* → CH₄(g), at two bonded surface atoms (Ga–CH₃ and N–H)", "r²SCAN+rVV10": 2.36, "HSE06-D3(BJ)": 2.42, "rev-vdW-DF2": 2.3, "RPBE": 2.33, "ωB97M-V": 2.58}, {"member": "H* + H* → H₂(g), at two bonded surface atoms (Ga–H and N–H)", "r²SCAN+rVV10": 2.43, "HSE06-D3(BJ)": 2.48, "rev-vdW-DF2": 2.35, "RPBE": 2.36, "ωB97M-V": 2.64}], "agreement": {"margin": 0.03, "all methods but RPBE": {"on_each_member's_sign": {"agree": 2, "disagree": 0}, "on_each_pair's_order": {"agree": 1, "disagree": 0}}, "all methods": {"on_each_member's_sign": {"agree": 2, "disagree": 0}, "on_each_pair's_order": {"agree": 0, "disagree": 0, "too_close_to_tell": 1}}, "HSE06-D3(BJ) against r²SCAN+rVV10": {"on_each_member's_sign": {"agree": 2, "disagree": 0}, "on_each_pair's_order": {"agree": 1, "disagree": 0}, "mean_difference": 0.055, "mean_absolute_difference_as_percent_of_the_mean_size": 2.3, "mean_absolute_difference_in_changes_between_members_as_percent_of_their_mean_size": 14.3}, "rev-vdW-DF2 against r²SCAN+rVV10": {"on_each_member's_sign": {"agree": 2, "disagree": 0}, "on_each_pair's_order": {"agree": 1, "disagree": 0}, "mean_difference": -0.07, "mean_absolute_difference_as_percent_of_the_mean_size": 2.9, "mean_absolute_difference_in_changes_between_members_as_percent_of_their_mean_size": 28.6}, "ωB97M-V against r²SCAN+rVV10": {"on_each_member's_sign": {"agree": 2, "disagree": 0}, "on_each_pair's_order": {"agree": 1, "disagree": 0}, "mean_difference": 0.215, "mean_absolute_difference_as_percent_of_the_mean_size": 9.0, "mean_absolute_difference_in_changes_between_members_as_percent_of_their_mean_size": 14.3}, "RPBE against r²SCAN+rVV10": {"on_each_member's_sign": {"agree": 2, "disagree": 0}, "on_each_pair's_order": {"agree": 0, "disagree": 0, "too_close_to_tell": 1}, "mean_difference": -0.05, "mean_absolute_difference_as_percent_of_the_mean_size": 2.1, "mean_absolute_difference_in_changes_between_members_as_percent_of_their_mean_size": 57.1}}}, {"quantity": "the reaction energy, in eV", "methods_and_checks": ["Plane-wave PAW DFT on slabs in the DFT code, with no zero-point terms. A learned potential proposed the structures, r²SCAN+rVV10 converged them, and any other method is a single point on those. This sort of step missed our check against measurements. Against 6 measured barriers to the desorption of H₂ from Si, Ge and diamond, and of HCl and HBr from Ge, with zero-point terms added and the lowest of our mechanisms for each, r²SCAN+rVV10 was off by 0.33 eV on average (15% of their mean size), and too high in 4. On the same structures the error was 0.34 eV (15%) in HSE06-D3(BJ), 0.43 eV (19%) in rev-vdW-DF2, 0.49 eV (21%) in RPBE. Of 8 differences over 0.3 eV between those cases, r²SCAN+rVV10 had the right sign in 8, and was off by 0.63 eV (39%) on average. Most of the references rest on desorption peaks with an assumed prefactor, and are uncertain by about 15%. The largest misses, on diamond, are each for one mechanism. RPBE has no dispersion term, so can put a state that dispersion binds, as it does a large adsorbed molecule, far too high. The methods' agreement is therefore also counted without it."], "members": [{"member": "CH₃* + H* → CH₄(g), at two bonded surface atoms (Ga–CH₃ and N–H)", "r²SCAN+rVV10": 1.63, "HSE06-D3(BJ)": 1.71, "rev-vdW-DF2": 1.47, "RPBE": 1.09, "ωB97M-V": 1.71}, {"member": "H* + H* → H₂(g), at two bonded surface atoms (Ga–H and N–H)", "r²SCAN+rVV10": 1.9, "HSE06-D3(BJ)": 1.99, "rev-vdW-DF2": 1.72, "RPBE": 1.55, "ωB97M-V": 1.99}], "agreement": {"margin": 0.03, "all methods but RPBE": {"on_each_member's_sign": {"agree": 2, "disagree": 0}, "on_each_pair's_order": {"agree": 1, "disagree": 0}}, "all methods": {"on_each_member's_sign": {"agree": 2, "disagree": 0}, "on_each_pair's_order": {"agree": 1, "disagree": 0}}, "HSE06-D3(BJ) against r²SCAN+rVV10": {"on_each_member's_sign": {"agree": 2, "disagree": 0}, "on_each_pair's_order": {"agree": 1, "disagree": 0}, "mean_difference": 0.085, "mean_absolute_difference_as_percent_of_the_mean_size": 4.8, "mean_absolute_difference_in_changes_between_members_as_percent_of_their_mean_size": 3.7}, "rev-vdW-DF2 against r²SCAN+rVV10": {"on_each_member's_sign": {"agree": 2, "disagree": 0}, "on_each_pair's_order": {"agree": 1, "disagree": 0}, "mean_difference": -0.17, "mean_absolute_difference_as_percent_of_the_mean_size": 9.6, "mean_absolute_difference_in_changes_between_members_as_percent_of_their_mean_size": 7.4}, "ωB97M-V against r²SCAN+rVV10": {"on_each_member's_sign": {"agree": 2, "disagree": 0}, "on_each_pair's_order": {"agree": 1, "disagree": 0}, "mean_difference": 0.085, "mean_absolute_difference_as_percent_of_the_mean_size": 4.8, "mean_absolute_difference_in_changes_between_members_as_percent_of_their_mean_size": 3.7}, "RPBE against r²SCAN+rVV10": {"on_each_member's_sign": {"agree": 2, "disagree": 0}, "on_each_pair's_order": {"agree": 1, "disagree": 0}, "mean_difference": -0.445, "mean_absolute_difference_as_percent_of_the_mean_size": 25.2, "mean_absolute_difference_in_changes_between_members_as_percent_of_their_mean_size": 70.4}}}]}